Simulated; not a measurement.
{"formula": "MnAlSiO5", "space_group": "Pnnm", "property": "relaxed structure and formation energy", "method": {"name": "r²SCAN+U (U = 1.7 eV on Mn)", "program": "dft", "known_error": "On oxides and halides with a U in our tests, it missed measured formation enthalpies by 0.03 eV per atom and volumes by 1% on average. Its competing phases and elements may have used any of our builds. Put on one zero, their energies agreed within 0.13 meV per atom in nine of ten, but about one magnetic run in fifty ended in another state."}, "notes": ["A learned potential took the relaxation's first steps, and DFT finished it. No distortion of lower symmetry was looked for, except any that an order of spins or orbitals brings, so the crystal may be unstable against one.", "The hull is built from a list of measured and predicted phases of these elements, in the same method. Most of those were relaxed by a learned potential and then loosely by DFT, which in a few left the potential's cell as it was.", "The energies of the metals with a U, and of O₂, F₂ and Cl₂, each have a shift that is fitted to measured formation enthalpies.", "A label such as O1 counts that element's sites, in the structure's order.", "Our list of phases has no other structure of this formula, so none was compared.", "The relaxed crystal is itself among the listed phases, one from the Materials Project.", "In our tests on oxides, the gap in r²SCAN with a U missed measured ones by 0.5 eV on average, and was about as often too wide as too narrow.", "r²SCAN+U can choose the wrong magnetic order, or give one to a crystal that really has none."], "caution": "Some of these results are doubtful; see the notes after them.", "values": {"formation_energy_eV_per_atom": -2.88, "energy_above_hull_meV_per_atom": 0, "band_gap_eV": 2.29, "gap_is_direct": false, "least_direct_gap_eV": 2.47, "density_g_per_cm3": 3.43, "volume_Å3_per_atom": 11.5, "magnetic_order": "antiferromagnetic", "kind_of_order_is_decided_in_this_method": true, "net_moment_μB_per_formula_unit": 0.0, "dimensions_of_bonding": 3, "is_polar": false, "nearest_neighbours_Å": {"Si–O": 1.62, "Al–O": 1.8, "Mn–O": 1.87}, "neighbours": {"Mn": "6 O (2 at 1.87, 2 at 1.93 and 2 at 2.32 Å) [MnO₆ octahedron, uneven bonds, angles 83 to 96°]", "Al": "5 O at 1.80 to 1.93 Å [distorted AlO₅ trigonal bipyramid]", "Si": "4 O (2 at 1.62, 1 at 1.64 and 1 at 1.65 Å) [SiO₄ tetrahedron, angles 104 to 113°]", "O1": "1 Al at 1.87 Å and 2 Mn at 1.87 Å", "O2": "1 Si at 1.65 Å and 2 Al at 1.86 and 1.93 Å", "O3": "1 Si at 1.64 Å and 2 Mn at 1.93 Å", "O4": "1 Si at 1.62 Å, 1 Al at 1.80 Å (Si–O–Al 134°) and 1 Mn at 2.32 Å"}, "shortest_distances_of_other_pairs_Å": {"Mn–Mn": 2.75, "Al–Al": 2.97, "Al–Si": 3.13, "Mn–Si": 3.17, "Mn–Al": 3.4}, "lowest_mixture_of_other_formulas": [{"formula": "Al2SiO5", "space_group": "P-1", "share_of_atoms": 0.5, "formation_energy_eV_per_atom": -3.299, "structure_is_from": "the Materials Project"}, {"formula": "Mn7SiO12", "space_group": "I4_1/acd", "share_of_atoms": 0.312, "formation_energy_eV_per_atom": -2.225}, {"formula": "SiO2", "space_group": "P3_221", "share_of_atoms": 0.141, "formation_energy_eV_per_atom": -3.12, "structure_is_from": "the Materials Project"}, {"formula": "MnO2", "space_group": "P4_2/mnm", "share_of_atoms": 0.047, "formation_energy_eV_per_atom": -1.836, "structure_is_from": "the Materials Project"}], "energy_above_that_mixture_meV_per_atom": -10}, "structure": {"cell": {"a": 8.027, "b": 8.114, "c": 5.65}, "sites": [["Mn", "4e", 0, 0, 0.2434], ["Al", "4g", 0.1233, 0.3637, 0], ["Si", "4g", 0.2511, 0.7444, 0], ["O", "4g", 0.0736, 0.1388, 0], ["O", "4g", 0.1052, 0.6012, 0], ["O", "4g", 0.4257, 0.6386, 0], ["O", "8h", 0.2489, 0.8557, 0.2382]], "relaxed_in": "r²SCAN+U (U = 1.7 eV on Mn)", "before_relaxation": {"source": "a calculated one from the Materials Project", "space_group": "Pnnm", "cell": {"a": 8.093, "b": 8.207, "c": 5.724}, "sites": [["Mn", "4e", 0, 0, 0.245], ["Al", "4g", 0.1242, 0.3626, 0], ["Si", "4g", 0.2493, 0.7448, 0], ["O", "4g", 0.075, 0.1386, 0], ["O", "4g", 0.1039, 0.6008, 0], ["O", "4g", 0.4247, 0.6389, 0], ["O", "8h", 0.2482, 0.8548, 0.2386]]}}, "notes_on_the_results": {"notes": ["Through its 6 O, Mn shares edges with 2 Mn, and corners with 4 Al and 4 Si. Through its 5 O, Al shares an edge with 1 Al, and corners with 4 Mn and 4 Si. Through its 4 O, Si shares corners with 4 Mn and 4 Al.", "The formation energy is relative to Mn's fitted energy, fcc Al, diamond Si and O₂'s fitted energy.", "Occupations of the d shells' natural orbitals, out of 1 for each spin, with U = 1.7 eV on Mn: Mn, majority 1.00 × 2, 0.99, 0.98, 0.43 and minority 0.26, 0.13, 0.08 × 2, 0.07.", "The electrons with a U may settle in several states, and this is the lowest that a search found in this cell.", "The band gap is indirect, from Γ to the zone-boundary point k = (0.5, 0.5, 0.5). The least direct gap lies at a point near k = (0, 0, 0.38). Here k is in the reciprocal axes of the conventional cell."]}, "run_times": {"relaxation_and_ground_state": ["The learned potential PET-OMat, first guess at the structure, which DFT may not use (32 atoms): 10 s on 4 vCPUs (Intel Xeon).", "r²SCAN+U single point, 8 runs (32 atoms, spin-polarised): from 21 s (24 k-points, light settings) to 32 s (32 k-points, light settings) on 4 vCPUs (AMD EPYC), summing to 3.5 min.", "r²SCAN+U single point, 8 runs (spin-polarised): from 11 s (32 atoms, 24 k-points, light settings) to 36 s (32 atoms, 120 k-points) on 16 vCPUs (AMD EPYC), summing to 2.5 min.", "r²SCAN+U search for the lowest filling of the orbitals, 2 runs (32 atoms, 12 k-points, spin-polarised, light settings): 33 to 64 s each on 4 vCPUs (AMD EPYC).", "r²SCAN+U relaxation, 2 runs (32 atoms, 24 k-points, spin-polarised, 5 steps): 18 to 23 s each on 16 vCPUs (AMD EPYC).", "r²SCAN+U single point with band energies, 2 runs (32 atoms, 120 k-points, spin-polarised): 40 s (bands at 29 k-points) and 42 s (bands at 55 k-points) on 16 vCPUs (AMD EPYC).", "Together these used 94 vCPU-minutes."]}}